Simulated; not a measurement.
{"formula": "Sr5Si2N6", "space_group": "C2/m", "property": "electric field gradients and quadrupole couplings", "method": {"name": "r²SCAN", "program": "dft", "known_error": "In our tests on 74 crystals, 83 quadrupole couplings of various elements lay typically 10% from the measured ones, and within 25% four times in five, though small ones can be far off."}, "notes": ["The gradients are for atoms at rest. Vzz is the tensor's principal value of largest size. A coupling is the size of eQVzz/h, for the isotope's tabulated quadrupole moment Q (Stone, IAEA, INDC(NDS)-0833, 2021). A site's number counts its element's sites in the structure's order.", "The remaining notes are on the crystal's structure and ground state.", "The gap in r²SCAN is typically 20 to 30% too narrow, by our tests."], "caution": "Some of these results are doubtful; see the notes after them.", "structure": {"cell": {"a": 6.623, "b": 10.349, "c": 12.771, "beta": 100.88}, "sites": [["Sr", "4g", 0, 0.1879, 0], ["Sr", "4h", 0, 0.2352, 0.5], ["Sr", "4i", 0.0945, 0, 0.7029], ["Sr", "8j", 0.0589, 0.3274, 0.7639], ["Si", "4i", 0.3334, 0, 0.4306], ["Si", "4i", 0.3533, 0, 0.9263], ["N", "4i", 0.3671, 0, 0.0677], ["N", "4i", 0.3932, 0, 0.5767], ["N", "8j", 0.2103, 0.1394, 0.3736], ["N", "8j", 0.247, 0.1417, 0.8648]], "relaxed_in": "r²SCAN", "starting_structure": "a guess, made by putting other elements into another crystal's structure, and relaxing or resizing it with learned potentials"}, "values": {"sites": {"Sr1": {"Vzz_1e21_V_per_m2": -9.46, "asymmetry": 0.49, "isotope": "87Sr", "quadrupole_coupling_size_MHz": 69.7, "highest_NQR_line_MHz": 11.4}, "Sr2": {"Vzz_1e21_V_per_m2": -7.99, "asymmetry": 0.6, "isotope": "87Sr", "quadrupole_coupling_size_MHz": 58.9, "highest_NQR_line_MHz": 9.52}, "Sr3": {"Vzz_1e21_V_per_m2": -10.1, "asymmetry": 0.47, "isotope": "87Sr", "quadrupole_coupling_size_MHz": 74.4, "highest_NQR_line_MHz": 12.2}, "Sr4": {"Vzz_1e21_V_per_m2": -10.1, "asymmetry": 0.62, "isotope": "87Sr", "quadrupole_coupling_size_MHz": 74.8, "highest_NQR_line_MHz": 12.1}, "Si1": {"Vzz_1e21_V_per_m2": 3.05, "asymmetry": 0.5}, "Si2": {"Vzz_1e21_V_per_m2": 2.98, "asymmetry": 0.54}, "N1": {"Vzz_1e21_V_per_m2": -1.78, "asymmetry": 0.76, "Vzz_axis": "along b", "isotope": "14N", "quadrupole_coupling_size_MHz": 0.881, "highest_NQR_line_MHz": 0.828}, "N2": {"Vzz_1e21_V_per_m2": 1.79, "asymmetry": 0.01, "Vzz_axis": "at 41° to its shortest bond (to Si)", "isotope": "14N", "quadrupole_coupling_size_MHz": 0.885, "highest_NQR_line_MHz": 0.667}, "N3": {"Vzz_1e21_V_per_m2": 2.42, "asymmetry": 0.07, "Vzz_axis": "at 13° to its shortest bond (to Si)", "isotope": "14N", "quadrupole_coupling_size_MHz": 1.19, "highest_NQR_line_MHz": 0.917}, "N4": {"Vzz_1e21_V_per_m2": 1.08, "asymmetry": 0.81, "Vzz_axis": "at 28° to its shortest bond (to Si)", "isotope": "14N", "quadrupole_coupling_size_MHz": 0.533, "highest_NQR_line_MHz": 0.508}}}, "ground_state": {"method": "r²SCAN", "program": "dft", "energy_above_hull_meV_per_atom": 21, "magnetic_order": "none"}, "notes_on_the_results": {"notes": ["By Löwdin's projections, N1's p orbital along the axis of Vzz holds 1.54 electrons, and the two across it 1.44 each on average; N2's p orbital along the axis of Vzz holds 1.40 electrons, and the two across it 1.50 each on average; N3's p orbital along the axis of Vzz holds 1.39 electrons, and the two across it 1.49 each on average. These counts move charge from anions to cations, so they compare only between sites with like neighbours, and to about 0.03 electron. In our tests an imbalance of under 0.2 electron followed the gradient poorly.", "Where the asymmetry is near 1, Vzz's sign and axis say little.", "The remaining notes are on the crystal's structure and ground state.", "The crystal lies 21 meV per atom above another structure of this formula, one from the Materials Project in space group C2/c."]}, "run_times": {"this_property": ["r²SCAN single point with electric field gradients (26 atoms, 108 k-points): 9 s on 16 vCPUs (AMD EPYC).", "r²SCAN single point (26 atoms, 108 k-points): 24 s on 16 vCPUs (Intel Xeon).", "Together these used 8.8 vCPU-minutes."]}}